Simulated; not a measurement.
{"material": "amorphous SiO₂/largely crystalline HfO₂ with an oxide layer of 75% U and 25% Te", "family": "dipole layers between amorphous silica and largely crystalline hafnia", "design": {"dopant": "Te", "codopant": "U", "share": 75}, "added_cations_1e14_per_cm2": {"Te": 1.81, "U": 5.44}, "method": "Learned potentials made this structure. NEP89 quenched the two films, and PET-MAD relaxed them, and then, with every mass set to 25 u, melted the middle of the stack at 5000 K, held it at 3200 K for 4.5 ps, cooled it to 1400 K in 9 ps and then to 100 K, and relaxed it. r²SCAN at 500 eV (PAW, Γ point, dipole correction) then relaxed it for up to 12 steps, towards 0.12 eV/Å. Atoms tagged 0 stayed where the potentials put them, and those tagged 2 moved as one body. The undoped stacks' and crystalline oxides' values were calculated beforehand in the DFT code, with the same PAW files. A threshold shift is the vacuum step of a blank, which is the same stack with a layer of HfO₂, less this stack's.", "check_against_measurements": "This method missed its check: for six elements, differences between mean shifts were 0.32 V off, where 0.25 was allowed and predicting no change gives 0.44. That supports a large change's direction, and not its size. The other quantities are unchecked. No measured shift was compared for Te. No measured shift was compared for U.", "limits": "There is no silicon channel, gate metal or fixed charge, and the layer was put at the interface by hand. The potentials have no explicit long-range electrostatics. PET-MAD's energies favour large dipoles more than r²SCAN's do, so it probably exaggerates differences between layers. The slab's free faces can set its gap. The melt's height is fixed by an assumed volume for each oxide, which the added thickness mostly repeats.", "note": "This is one small glass. Its step scatters from glass to glass by 0.6 to 1.2 V, depending on the layer, so only the mean of many is a prediction. A state's shares are as the DFT code divides it among the atoms, and another division would give other shares.", "zero_of_the_shifts": "The blank only adds HfO₂ to HfO₂, which should shift nothing, yet its vacuum step lies 0.26 ± 0.05 V from that of the stack with no layer, for an unknown cause. So the zero of these shifts is unsure by about that much, and those from the blank were mostly more negative than the measured ones.", "threshold_shift_of_all_cells_V": {"mean": -0.305, "standard_error": 0.071, "cells": 121, "mean_from_the_stack_with_no_layer": -0.029}, "r2SCAN": {"vacuum_step_hafnia_less_silica_eV": -1.648, "slab_gap_eV": 1.843, "highest_filled_state_shares": {"O": 0.93, "Si": 0.01, "Hf": 0.03, "Te": 0.0, "U": 0.03}, "lowest_empty_state_shares": {"O": 0.11, "Si": 0.0, "Hf": 0.01, "Te": 0.0, "U": 0.88}, "threshold_shift_V": 0.557, "largest_force_left_eV_per_angstrom": 0.187, "dopants": {"Te": {"effective_coordination_number": 3.01, "oxygen_bond_angstrom": 1.898, "share_of_its_oxygens_on_Si": 0.0, "share_of_its_oxygens_on_Hf": 0.67}, "U": {"effective_coordination_number": 4.37, "oxygen_bond_angstrom": 1.999, "share_of_its_oxygens_on_Si": 0.19, "share_of_its_oxygens_on_Hf": 0.48}}, "Si_O_Si_bridges": 44, "oxygens_on_one_Si": 8, "O_O_bonds": 0}, "structure_from_the_learned_potentials": {"cell_angstrom": [10.5, 10.5, 31.0], "elements": "O O O Si O O Si Si O O O O O O Si O O Si Si O O O Si O O Si Si Si Si O O O Si Si O O O O O O O O O Si O Si O O O O O O Si Si Si O Si O Si O Si O O Si O Si Si O O O O O O O Hf Hf O O O Hf O O O Hf O Hf Hf O O O O Hf O Hf O O Hf O Hf O Hf O O Hf O Hf O O O O O O Hf O O O O Hf Hf Hf O O O O O Hf O Hf O O O Hf Hf Hf O O Hf O Hf O O O O O O O O O Te U O O U O O O O O O U Te O U O O O O O U O U O O O", "tags": "010101000100110001111001111100000010100001110011001100111000000011110011212111122111122221111111211112222122122221112211222111121211211221221121111111111111111111111111111111", "positions_angstrom": [[1.491, 1.993, 8.95], [2.156, 4.298, 10.309], [9.067, 2.102, 5.444], [4.948, 9.097, 11.648], [9.126, 8.83, 7.602], [4.669, 0.11, 11.254], [10.117, 4.784, 8.326], [3.852, 3.66, 6.613], [1.049, 8.034, 7.668], [5.087, 8.262, 10.29], [8.272, 7.332, 5.601], [5.706, 0.946, 8.171], [7.452, 2.186, 9.817], [0.268, 10.158, 9.067], [5.2, 6.271, 7.228], [8.322, 10.027, 5.406], [3.523, 3.583, 8.173], [0.752, 0.916, 9.919], [1.012, 4.238, 17.986], [9.119, 6.384, 11.816], [9.013, 9.068, 11.866], [2.605, 4.09, 5.701], [10.39, 8.672, 8.604], [3.622, 8.541, 12.47], [7.028, 3.538, 14.083], [8.514, 2.168, 11.036], [7.67, 9.892, 11.521], [9.623, 4.875, 11.466], [1.323, 4.971, 6.075], [8.034, 4.657, 5.798], [4.728, 7.453, 6.222], [4.507, 6.543, 8.675], [7.152, 0.854, 8.922], [3.943, 8.838, 6.518], [2.543, 7.731, 10.193], [4.949, 4.838, 6.523], [9.941, 4.752, 9.889], [9.481, 3.463, 7.622], [6.614, 1.457, 5.725], [8.233, 0.871, 7.703], [0.058, 4.29, 5.336], [7.404, 10.083, 9.92], [0.144, 3.55, 14.599], [3.881, 7.87, 9.299], [1.112, 4.947, 7.703], [1.286, 8.006, 6.056], [9.96, 1.642, 10.597], [3.74, 2.336, 10.433], [4.82, 10.1, 6.091], [6.773, 6.34, 7.489], [8.618, 3.614, 11.761], [10.093, 7.748, 9.872], [9.26, 3.594, 6.004], [5.319, 1.043, 6.581], [2.696, 3.043, 9.421], [2.762, 6.077, 12.222], [2.076, 4.649, 11.893], [9.29, 6.03, 7.686], [9.034, 8.709, 5.977], [0.013, 8.662, 5.328], [8.076, 6.075, 6.605], [2.578, 8.879, 5.667], [1.52, 6.485, 5.578], [8.101, 0.973, 6.08], [6.457, 9.12, 12.274], [2.432, 7.6, 11.812], [9.909, 7.775, 11.474], [0.875, 7.927, 12.19], [3.565, 8.89, 8.097], [4.25, 2.17, 6.185], [7.095, 8.508, 19.871], [7.869, 0.978, 12.044], [6.686, 5.33, 24.966], [6.506, 2.841, 19.343], [3.974, 5.567, 25.066], [4.229, 10.225, 21.279], [3.772, 10.185, 19.31], [1.449, 3.604, 21.429], [9.181, 3.094, 21.138], [4.09, 1.664, 25.105], [7.998, 0.216, 25.108], [0.619, 6.367, 19.646], [6.739, 3.728, 21.667], [8.114, 7.527, 21.364], [4.393, 0.24, 16.98], [6.755, 7.258, 24.28], [1.192, 3.523, 23.497], [5.052, 7.28, 25.499], [10.271, 3.448, 25.085], [3.785, 2.214, 18.457], [2.373, 6.696, 22.08], [3.066, 3.107, 20.167], [8.356, 5.766, 15.591], [9.117, 6.196, 17.297], [8.059, 1.321, 22.791], [10.343, 4.988, 23.042], [9.348, 9.038, 24.901], [3.216, 9.643, 22.925], [4.254, 6.401, 21.365], [9.13, 8.116, 17.554], [0.111, 1.587, 20.798], [7.814, 8.016, 25.672], [8.101, 6.14, 23.135], [8.964, 5.067, 24.66], [5.481, 1.914, 23.672], [5.668, 1.812, 17.743], [2.504, 2.074, 24.024], [4.684, 5.354, 23.251], [5.232, 6.269, 18.792], [2.12, 4.98, 24.503], [2.768, 10.456, 25.265], [8.273, 8.971, 23.191], [6.176, 3.836, 23.518], [4.414, 4.582, 20.54], [4.322, 8.226, 20.561], [2.044, 1.1, 13.575], [10.047, 6.727, 25.146], [3.963, 8.894, 24.735], [10.161, 4.922, 20.857], [7.474, 1.882, 20.888], [4.421, 3.615, 25.58], [5.282, 10.475, 25.226], [7.809, 3.254, 24.564], [9.115, 1.207, 14.552], [6.907, 2.411, 16.319], [6.54, 4.93, 19.771], [9.557, 8.655, 20.183], [9.175, 1.759, 24.442], [8.958, 0.763, 19.98], [10.496, 0.31, 25.053], [10.283, 7.13, 21.93], [6.824, 4.576, 15.982], [6.618, 0.074, 23.6], [8.418, 9.607, 18.686], [5.448, 5.974, 15.747], [2.667, 7.308, 24.961], [1.477, 0.178, 23.532], [0.962, 10.436, 21.566], [1.083, 6.785, 23.754], [5.588, 8.728, 23.332], [0.151, 1.812, 22.966], [9.098, 0.336, 17.176], [0.625, 8.754, 23.868], [6.585, 0.2, 18.566], [6.276, 6.47, 21.338], [2.69, 3.511, 12.848], [0.505, 4.743, 12.253], [1.074, 0.732, 15.856], [9.919, 10.346, 15.577], [1.763, 2.978, 15.018], [5.164, 3.964, 17.264], [6.699, 10.444, 14.726], [3.982, 5.665, 17.146], [8.44, 5.805, 20.256], [6.436, 8.339, 17.182], [10.46, 3.89, 19.159], [2.802, 5.017, 15.77], [1.367, 9.781, 18.074], [3.356, 2.334, 15.574], [6.951, 1.652, 14.27], [0.852, 8.006, 20.558], [1.785, 0.465, 11.047], [2.481, 0.711, 17.753], [7.561, 5.024, 17.933], [3.644, 7.774, 17.429], [1.284, 2.879, 17.141], [2.487, 4.631, 18.62], [4.983, 1.756, 13.341], [3.328, 1.372, 12.217], [3.664, 1.631, 21.292], [5.184, 8.776, 18.417], [1.564, 1.71, 19.465], [6.126, 0.315, 21.518], [0.393, 5.38, 17.042]]}, "structure_after_r2SCAN": {"cell_angstrom": [10.5, 10.5, 31.0], "elements": "O O O Si O O Si Si O O O O O O Si O O Si Si O O O Si O O Si Si Si Si O O O Si Si O O O O O O O O O Si O Si O O O O O O Si Si Si O Si O Si O Si O O Si O Si Si O O O O O O O Hf Hf O O O Hf O O O Hf O Hf Hf O O O O Hf O Hf O O Hf O Hf O Hf O O Hf O Hf O O O O O O Hf O O O O Hf Hf Hf O O O O O Hf O Hf O O O Hf Hf Hf O O Hf O Hf O O O O O O O O O Te U O O U O O O O O O U Te O U O O O O O U O U O O O", "tags": "010101000100110001111001111100000010100001110011001100111000000011110011212111122111122221111111211112222122122221112211222111121211211221221121111111111111111111111111111111", "positions_angstrom": [[1.491, 1.993, 8.95], [2.135, 4.172, 10.414], [9.067, 2.102, 5.444], [4.964, 9.008, 11.732], [9.126, 8.83, 7.602], [4.6, 0.042, 11.544], [10.117, 4.784, 8.326], [3.852, 3.66, 6.613], [1.049, 8.034, 7.668], [5.081, 8.358, 10.269], [8.272, 7.332, 5.601], [5.706, 0.946, 8.171], [7.358, 2.179, 9.851], [0.33, 10.124, 9.178], [5.2, 6.271, 7.228], [8.322, 10.027, 5.406], [3.523, 3.583, 8.173], [0.71, 0.972, 9.973], [0.706, 4.113, 18.266], [9.124, 6.38, 11.824], [9.046, 9.079, 11.859], [2.605, 4.09, 5.701], [10.39, 8.672, 8.604], [3.694, 8.307, 12.506], [7.042, 3.572, 14.606], [8.423, 2.164, 11.071], [7.683, 9.898, 11.557], [9.561, 4.85, 11.466], [1.323, 4.971, 6.075], [8.034, 4.657, 5.798], [4.728, 7.453, 6.222], [4.507, 6.543, 8.675], [7.152, 0.854, 8.922], [3.943, 8.838, 6.518], [2.58, 7.64, 10.215], [4.949, 4.838, 6.523], [9.936, 4.745, 9.897], [9.481, 3.463, 7.622], [6.614, 1.457, 5.725], [8.233, 0.871, 7.703], [0.058, 4.29, 5.336], [7.41, 10.103, 9.95], [0.348, 3.129, 14.683], [3.892, 7.875, 9.304], [1.112, 4.947, 7.703], [1.286, 8.006, 6.056], [9.852, 1.685, 10.519], [3.798, 2.284, 10.412], [4.82, 10.1, 6.091], [6.773, 6.34, 7.489], [8.503, 3.633, 11.76], [10.079, 7.725, 9.858], [9.26, 3.594, 6.004], [5.319, 1.043, 6.581], [2.712, 3.008, 9.43], [2.661, 5.96, 12.284], [1.968, 4.538, 11.993], [9.29, 6.03, 7.686], [9.034, 8.709, 5.977], [0.013, 8.662, 5.328], [8.076, 6.075, 6.605], [2.578, 8.879, 5.667], [1.52, 6.485, 5.578], [8.101, 0.973, 6.08], [6.5, 9.051, 12.284], [2.44, 7.486, 11.831], [9.918, 7.767, 11.462], [0.892, 7.896, 12.168], [3.565, 8.89, 8.097], [4.25, 2.17, 6.185], [6.609, 8.362, 20.42], [7.866, 0.973, 12.129], [6.17, 5.111, 25.464], [6.04, 2.685, 19.824], [3.458, 5.348, 25.564], [3.604, 10.153, 21.813], [3.107, 10.0, 19.911], [0.944, 3.471, 21.89], [8.742, 2.87, 21.422], [3.574, 1.445, 25.603], [7.482, -0.004, 25.606], [0.07, 6.235, 20.073], [6.26, 3.451, 22.171], [7.661, 7.33, 21.921], [3.99, -0.025, 17.652], [6.239, 7.038, 24.777], [0.676, 3.304, 23.994], [4.536, 7.061, 25.997], [9.756, 3.228, 25.583], [3.376, 2.013, 19.038], [1.902, 6.535, 22.584], [2.582, 2.988, 20.651], [8.208, 5.471, 16.337], [8.977, 5.876, 18.073], [7.558, 1.098, 23.242], [9.814, 4.75, 23.512], [8.832, 8.818, 25.399], [2.697, 9.43, 23.441], [3.806, 6.226, 21.918], [8.746, 7.799, 18.184], [-0.373, 1.313, 21.277], [7.298, 7.796, 26.17], [7.585, 5.921, 23.633], [8.448, 4.848, 25.157], [4.965, 1.694, 24.17], [5.221, 1.651, 18.18], [1.988, 1.854, 24.522], [4.168, 5.135, 23.749], [4.886, 6.204, 19.334], [1.604, 4.76, 25.001], [2.253, 10.237, 25.763], [7.757, 8.751, 23.688], [5.66, 3.616, 24.015], [3.945, 4.457, 21.026], [3.892, 8.082, 21.063], [2.553, 0.955, 13.9], [9.531, 6.508, 25.643], [3.447, 8.674, 25.233], [9.701, 4.652, 21.273], [6.931, 1.546, 21.259], [3.905, 3.395, 26.078], [4.766, 10.255, 25.723], [7.293, 3.035, 25.062], [8.918, 1.109, 15.053], [6.42, 2.263, 16.684], [6.109, 4.704, 20.303], [9.055, 8.474, 20.722], [8.659, 1.54, 24.94], [8.518, 0.476, 20.47], [9.98, 0.09, 25.551], [9.825, 6.924, 22.424], [6.6, 4.432, 16.604], [6.102, -0.145, 24.098], [7.961, 9.374, 19.094], [5.207, 5.844, 16.364], [2.151, 7.088, 25.459], [0.961, -0.042, 24.03], [0.587, 10.214, 22.029], [0.568, 6.565, 24.252], [5.072, 8.509, 23.83], [-0.361, 1.59, 23.433], [8.774, 0.09, 17.612], [0.11, 8.534, 24.366], [6.183, 0.209, 19.269], [5.803, 6.318, 21.906], [2.603, 3.444, 13.001], [0.394, 4.592, 12.307], [0.894, 0.482, 16.232], [9.659, 10.202, 16.02], [1.875, 2.632, 15.395], [4.815, 3.88, 17.918], [6.412, 10.499, 14.771], [3.651, 5.519, 17.619], [7.972, 5.602, 20.835], [6.18, 8.518, 17.856], [9.944, 3.988, 19.308], [2.696, 4.713, 16.142], [0.802, 9.676, 18.625], [3.391, 2.07, 16.251], [6.821, 1.713, 14.536], [0.345, 7.825, 21.038], [1.66, 0.729, 11.253], [2.057, 0.491, 18.312], [7.214, 4.801, 18.555], [3.383, 7.619, 17.915], [1.002, 2.739, 17.454], [2.107, 4.45, 19.072], [5.076, 2.037, 13.372], [3.384, 1.52, 12.278], [3.108, 1.558, 21.88], [4.82, 8.519, 19.126], [1.03, 1.645, 19.917], [5.533, 0.126, 22.024], [0.302, 5.379, 17.364]]}, "run_times": ["melt and quench of 2 cells with the learned potential PET-MAD, 64 runs (174 atoms): 2,227 to 6,177 s each on 4 vCPUs (AMD EPYC, Intel Xeon).", "r²SCAN relaxation, 127 runs (174 atoms): 573 to 6,241 s each on 16 vCPUs (AMD EPYC, Intel Xeon).", "HSE06 single point, 4 runs (174 atoms): 844 to 1,177 s each on 16 vCPUs (AMD EPYC)."]}